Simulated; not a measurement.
{"formula": "SrErCuS3", "space_group": "Cmcm", "property": "effective masses", "method": {"name": "r²SCAN without spin–orbit coupling or phonons, as the bare bands' conductivity masses, averaged over each edge's carriers at 300 K", "program": "Our DFT code and BoltzTraP2 26.3.1", "known_error": "We have no test with 4f electrons in the core, and in our tests against HSE06 with spin–orbit coupling, r²SCAN's mean masses were 8% off for the electrons of 12 semiconductors and 13% off for the holes of nine, which were mostly too light."}, "notes": ["A carrier's mass is the harmonic mean over directions.", "The distance to the next band is the least at one k-point, among the states within 0.1 eV of the edge.", "Real 4f levels, which are left out, can lie within the gap, and then take the place of a band edge.", "Coordinates of k are in the reciprocal axes of the conventional cell.", "The remaining notes are on the crystal's structure and ground state.", "Er is calculated as trivalent, with its 4f electrons held in the core, so their moment and levels are left out. Its PAW file is pslibrary's, regenerated with an added f projector that was set by agreement with VASP.", "r²SCAN puts Cu's and Ag's filled d levels too high, so such a compound's gap is typically 0.6 to 1.1 eV too narrow, and can close."], "structure": {"cell": {"a": 3.91, "b": 12.998, "c": 10.105}, "sites": [["Sr", "4c", 0, 0.2517, 0.25], ["Er", "4a", 0, 0, 0], ["Cu", "4c", 0, 0.5277, 0.25], ["S", "4c", 0, 0.9249, 0.25], ["S", "8f", 0, 0.3646, 0.5675]], "relaxed_in": "r²SCAN", "starting_structure": "a measured one from the Crystallography Open Database"}, "values": {"electron_mass_mₑ": 0.61, "electron_masses_by_direction_mₑ": {"along a": 0.37, "along b": 0.86, "along c": 0.99}, "electron_density_of_states_mass_mₑ": 0.67, "effective_density_of_conduction_states_at_300_K_per_cm3": 1.4e+19, "conduction_bottom_at": "zone-boundary point k = (0, 1, 0)", "distance_to_the_next_conduction_band_eV": 0.48, "hole_mass_mₑ": 1.0, "hole_masses_by_direction_mₑ": {"along a": 0.56, "along c": 1.4, "along b": 2.5}, "hole_density_of_states_mass_mₑ": 1.2, "effective_density_of_valence_states_at_300_K_per_cm3": 3.3e+19, "valence_top_at": "Γ", "distance_to_the_next_valence_band_eV": 0.0}, "ground_state": {"method": "r²SCAN", "program": "our DFT code", "energy_above_hull_meV_per_atom": 0, "magnetic_order_without_4f_moments": "none"}, "run_times": {"this_property": ["Our DFT code, r²SCAN single point with band energies, 2 runs (12 atoms, 48 k-points): 10 s (bands at 6 k-points) and 13 s (bands at 50 k-points) on 4 vCPUs (AMD EPYC).", "Our DFT code, r²SCAN single point with band energies, 4 runs (12 atoms, 48 k-points): from 12 s (bands at 130 k-points) to 25 s (bands at 320 k-points) on 16 vCPUs, summing to 62 s.", "BoltzTraP2, band interpolation and Boltzmann transport (12 atoms, 6 bands, 393 irreducible k-points): 12 s on 4 vCPUs (Intel Xeon).", "Together these used 19 vCPU-minutes."]}}